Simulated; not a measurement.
{"formula": "Nb2Mn3Co", "space_group": "P6_3/mmc", "property": "orbital make-up of the electronic states", "method": {"name": "r²SCAN, with Löwdin's projections of the states", "program": "our DFT code", "known_error": "In our tests on 61 crystals, our DFT code and VASP agreed within 0.05 eV on a centre and 1 point on a share nine times in ten, but another choice of orbitals often changes a share by 10 to 60% of itself, and typically moves a centre by 0.1 eV, or by 0.3 for an early metal's d and 0.7 for a metal's p."}, "notes": ["Our DFT code projects the states on free atoms' orbitals, made orthogonal by Löwdin's method, and our own script averages over energy, so counts and shares are approximate.", "A shell's centre is the mean energy of the middle 80% of its filled states, over all its element's atoms, and its marks are the means around their 10% and 90% points. Its count includes its share of the bonds, so a formally empty shell has one too.", "Energies are from the Fermi level, and states are counted down to −12 eV, or −17 for Nb 4d. A shell may have gaps between its marks, so its centre is a mean and needn't be a level. Weight in a distant band can pull a mark far out, and the centre too.", "Densities of states are of both spins, and are converged to about 5%, except beside narrow peaks and in dips. Those at the Fermi level are averaged over about 0.1 eV, so beside a steep edge they take in its tail.", "The rest of the states lies in shells that aren't named, such as most elements' outer s, or in no orbital, as between the atoms. Most metals' empty p shells aren't projected on, so their neighbours' counts and shares take in part of that weight.", "The remaining notes are on the crystal's structure and ground state.", "r²SCAN puts the magnetic metals Cr, Fe and Co too low in energy beside many of their compounds, so one that has been made can seem unstable, most of all where that element is among its competing phases.", "r²SCAN can give a metal moments that are too large, or that the real one lacks, and can choose the wrong order."], "caution": "The crystal's structure or ground state is in some doubt; see the notes after the results.", "values": {"filled_shells": {"Nb 4d": {"electrons_per_atom": 4.4, "centre_eV": -2.25, "lower_mark_eV": -4.5, "upper_mark_eV": -0.5}, "Mn 3d": {"electrons_per_atom": 5.7, "centre_eV": -2.55, "lower_mark_eV": -4.3, "upper_mark_eV": -0.9}, "Co 3d": {"electrons_per_atom": 7.8, "centre_eV": -2.46, "lower_mark_eV": -4.2, "upper_mark_eV": -1.0}}, "states_at_the_fermi_level_per_eV_per_atom": 0.79, "mean_states_per_eV_per_atom_in_ranges_from_the_fermi_level": {"−1.5 to 0 eV": 1.06, "−0.3 to 0 eV": 0.74, "0 to 0.3 eV": 1.0, "0 to 1.5 eV": 1.05}, "shares_at_the_fermi_level_percent": {"Nb 4d": 39, "Mn 3d": 36, "Co 3d": 12, "the rest": 12}, "states_at_the_fermi_level_per_eV_per_atom_of_its_element": {"Nb 4d": 0.94, "Mn 3d": 0.57, "Co 3d": 0.59}}, "structure": {"cell": {"a": 4.965, "c": 7.871}, "sites": [["Nb", "4f", "1/3", "2/3", 0.0659], ["Mn", "6h", 0.8306, 0.6612, 0.25], ["Co", "2a", 0, 0, 0]], "relaxed_in": "r²SCAN", "starting_structure": "a calculated one from the Alexandria database"}, "ground_state": {"method": "r²SCAN", "program": "our DFT code", "energy_above_hull_meV_per_atom": 40, "magnetic_order": "antiferromagnetic"}, "notes_on_the_results": {"notes": ["Within 1.5 eV of the Fermi level the density of states, per eV and atom and averaged over about 0.1 eV, is highest (1.67) at the lower end of that range. Within 1.5 eV of the Fermi level it is lowest (0.69) at −0.65 eV.", "The remaining notes are on the crystal's structure and ground state.", "In its magnetic order, a distortion strains the crystal by up to 1.3% and shifts atoms by up to 0.05 Å, which is averaged out in the structure that is given."]}, "run_times": {"this_property": ["Our DFT code, r²SCAN single point with density of states (24 atoms, 175 k-points, 936-point k-mesh for the density of states, spin-polarised): 2.0 min on 16 vCPUs (AMD EPYC)."]}}